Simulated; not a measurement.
{"formula": "Sc3CSeF", "space_group": "P2_1/m", "property": "orbital make-up of the electronic states", "method": {"name": "r²SCAN, with Löwdin's projections of the states", "program": "our DFT code", "known_error": "In our tests on 61 crystals, our DFT code and VASP agreed within 0.05 eV on a centre and 1 point on a share nine times in ten, but another choice of orbitals often changes a share by 10 to 60% of itself, and typically moves a centre by 0.1 eV, or by 0.3 for an early metal's d and 0.7 for a metal's p."}, "notes": ["Our DFT code projects the states on free atoms' orbitals, made orthogonal by Löwdin's method, and our own script averages over energy, so counts and shares are approximate.", "A shell's centre is the mean energy of the middle 80% of its filled states, over all its element's atoms, and its marks are the means around their 10% and 90% points. Its count includes its share of the bonds, so a formally empty shell has one too.", "What a shell has below the lowest energy that is counted, as in the 2s bands of N, O and F, is left out, so its count can be short.", "Energies are from the Fermi level, and states are counted down to −12 eV. A shell may have gaps between its marks, so its centre is a mean and needn't be a level. Weight in a distant band can pull a mark far out, and the centre too.", "Densities of states are of both spins, and are converged to about 5%, except beside narrow peaks and in dips. Those at the Fermi level are averaged over about 0.1 eV, so beside a steep edge they take in its tail.", "The rest of the states lies in shells that aren't named, such as most elements' outer s, or in no orbital, as between the atoms. Most metals' empty p shells aren't projected on, so their neighbours' counts and shares take in part of that weight.", "The d shell of Sc is wide enough to take in part of the neighbours' states, so its weight in the filled states and at the Fermi level can be too high.", "These states are calculated without spin–orbit coupling, which would split Se 4p."], "caution": "The crystal's structure or ground state is in some doubt; see the notes after the results.", "values": {"filled_shells": {"Sc 3d": {"electrons_per_atom": 1.6, "centre_eV": -2.81, "lower_mark_eV": -8.2, "upper_mark_eV": -0.2}, "C 2p": {"electrons_per_atom": 3.5, "centre_eV": -2.63, "lower_mark_eV": -3.8, "upper_mark_eV": -2.1}, "Se 4p": {"electrons_per_atom": 4.8, "centre_eV": -4.38, "lower_mark_eV": -5.7, "upper_mark_eV": -2.7}, "F 2p": {"electrons_per_atom": 5.6, "centre_eV": -8.5, "lower_mark_eV": -9.0, "upper_mark_eV": -7.6}}, "states_at_the_fermi_level_per_eV_per_atom": 0.48, "mean_states_per_eV_per_atom_in_ranges_from_the_fermi_level": {"−1.5 to 0 eV": 0.22, "−0.3 to 0 eV": 0.39, "0 to 0.3 eV": 0.5, "0 to 1.5 eV": 0.51}, "shares_at_the_fermi_level_percent": {"Sc 3d": 87, "Se 4p": 2, "C 2p": 2, "F 2p": 1, "the rest": 8}, "states_at_the_fermi_level_per_eV_per_atom_of_its_element": {"Sc 3d": 0.84, "C 2p": 0.054, "Se 4p": 0.055, "F 2p": 0.027}}, "structure": {"cell": {"a": 7.287, "b": 3.471, "c": 7.812, "beta": 99.72}, "sites": [["Sc", "2e", 0.0686, 0.25, 0.3569], ["Sc", "2e", 0.2105, 0.25, 0.946], ["Sc", "2e", 0.6456, 0.25, 0.3521], ["C", "2e", 0.15, 0.25, 0.656], ["Se", "2e", 0.6583, 0.25, 0.7054], ["F", "2e", 0.623, 0.25, 0.0763]], "relaxed_in": "r²SCAN", "starting_structure": "a calculated one from the Alexandria database"}, "ground_state": {"method": "r²SCAN", "program": "our DFT code", "energy_above_hull_meV_per_atom": 60, "magnetic_order": "none", "kind_of_order_is_decided_in_this_method": false}, "notes_on_the_results": {"notes": ["Within 1.5 eV of the Fermi level the density of states, per eV and atom and averaged over about 0.1 eV, is highest (0.78) at the upper end of that range. Within 1.5 eV of the Fermi level it is lowest (0.031) at the lower end of that range.", "The remaining notes are on the crystal's structure and ground state.", "The magnetic order is undecided, since the lowest states are too close to rank with confidence."]}, "run_times": {"this_property": ["Our DFT code, r²SCAN single point with density of states (12 atoms, 250 k-points, 1,539-point k-mesh for the density of states): 37 s on 16 vCPUs (AMD EPYC)."]}}